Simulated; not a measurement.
{"formula": "CsLaP4O12", "space_group": "P2_1", "property": "relaxed structure and ground state", "method": {"name": "r²SCAN", "program": "VASP 6.6.1", "in_general": "The crystal is relaxed with density functional theory in VASP, a plane-wave PAW code, using r²SCAN, a meta-GGA functional, with spin. DFT starts from a learned potential's guess (PET-MAD or PET-OMat) where that lies near the starting structure, and from the starting structure too where the guess goes far. A few collinear magnetic orders are tried wherever a moment survives, and the relaxation keeps the starting symmetry unless such an order lowers it. All this is at 0 K, for perfectly ordered crystals, without zero-point energy, spin–orbit coupling, a Hubbard U or long-range dispersion forces. VASP gives the energies, forces and stresses, and our own optimiser moves the atoms and the cell, with the stress corrected for the finite cutoff."}, "values": {"volume_Å3_per_atom": 16.48, "density_g_per_cm3": 3.29, "formation_energy_eV_per_atom": -2.672, "cohesive_energy_eV_per_atom": 5.55, "band_gap_eV": 6.06, "least_direct_gap_eV": 6.06, "magnetic_order": "none"}, "structure": {"cell": {"a": 7.258, "b": 9.335, "c": 8.879, "beta": 99.41}, "sites": [["Cs", "2a", 0.1724, 0.0023, 0.1772], ["La", "2a", 0.297, 0.8368, 0.6972], ["P", "2a", 0.148, 0.4619, 0.5441], ["P", "2a", 0.1957, 0.4099, 0.228], ["P", "2a", 0.4156, 0.611, 0.0722], ["P", "2a", 0.4389, 0.2299, 0.6269], ["O", "2a", 0.0038, 0.8675, 0.8159], ["O", "2a", 0.0355, 0.8882, 0.4898], ["O", "2a", 0.1591, 0.5979, 0.6314], ["O", "2a", 0.2286, 0.4913, 0.3896], ["O", "2a", 0.2291, 0.5384, 0.1163], ["O", "2a", 0.2924, 0.3546, 0.6411], ["O", "2a", 0.3443, 0.2998, 0.2308], ["O", "2a", 0.3456, 0.0893, 0.5933], ["O", "2a", 0.3552, 0.6825, 0.9242], ["O", "2a", 0.4245, 0.7832, 0.4675], ["O", "2a", 0.4272, 0.0067, 0.9102], ["O", "2a", 0.456, 0.7347, 0.1984]], "relaxed_in": "r²SCAN", "starting_structure": "a measured one from the Crystallography Open Database", "before_relaxation": {"space_group": "P2_1", "cell": {"a": 7.218, "b": 9.254, "c": 8.864, "beta": 99.38}, "sites": [["Cs", "2a", 0.174, 0, 0.1749], ["La", "2a", 0.2978, 0.8346, 0.6973], ["P", "2a", 0.1474, 0.459, 0.544], ["P", "2a", 0.1946, 0.411, 0.2282], ["P", "2a", 0.4168, 0.6121, 0.0731], ["P", "2a", 0.4393, 0.2267, 0.6251], ["O", "2a", 0.005, 0.8675, 0.8175], ["O", "2a", 0.0374, 0.8892, 0.489], ["O", "2a", 0.1624, 0.5924, 0.6349], ["O", "2a", 0.2231, 0.4913, 0.3886], ["O", "2a", 0.2305, 0.54, 0.117], ["O", "2a", 0.2875, 0.3465, 0.6333], ["O", "2a", 0.3433, 0.3007, 0.2329], ["O", "2a", 0.3521, 0.0841, 0.5941], ["O", "2a", 0.3567, 0.6851, 0.9257], ["O", "2a", 0.423, 0.7828, 0.4651], ["O", "2a", 0.4263, 0.0062, 0.9106], ["O", "2a", 0.4607, 0.7361, 0.1993]]}}, "measured": ["Measured at an unlisted temperature: a = 7.218 Å, b = 9.254 Å, c = 8.864 Å and β = 99.38° (Sun et al., Acta Crystallographica E, 2004; COD 2203259). The relaxed volume is 1.6% larger. In the measured cell, the relaxed fractional coordinates put every atom within 0.10 Å of its measured place."], "notes_on_the_results": {"notes": ["Relaxed CsLaP₄O₁₂: space group P2_1, 36 atoms in the primitive cell, 16.48 Å³ per atom, 3.29 g/cm³", "Neighbours: Cs has 10 O at 3.05 to 3.79 Å [3 more O at 4.05 to 4.14 Å]. La has 8 O at 2.43 to 2.60 Å. P1, P2, P3 and P4 have 4 O at 1.47 to 1.62 Å. O1 has 1 P at 1.49 Å, 1 La at 2.54 Å and 2 Cs at 3.48 and 3.65 Å. O2, O3, O7 and O11 have 1 P at 1.48 to 1.49 Å, 1 La at 2.47 to 2.60 Å and 1 Cs at 3.05 to 3.29 Å. O4 and O6 have 2 P at 1.60 to 1.61 Å (132 to 143° apart). O5 and O12 have 2 P at 1.60 to 1.62 Å (131 to 133° apart) and 1 Cs at 3.22 to 3.59 Å. O8 and O10 have 1 P at 1.48 Å, 1 La at 2.43 to 2.58 Å and 1 Cs at 3.55 to 3.79 Å. O9 has 1 P at 1.47 Å and 1 La at 2.46 Å. The shortest Cs–P distance is 3.68 Å.", "Formation energy: −2.672 eV per atom, from bcc Cs (space group Im-3m), double hcp La (space group P6_3/mmc), black P (space group Cmce; measured enthalpies usually start from red P or else from white P, which lies higher) and O₂ molecules.", "Magnetism: no moments survive from a start with parallel spins.", "Band gap (r²SCAN): 6.06 eV, direct, at a point near k = (0.17, 0.17, 0.33). The valence bands are as high at a point near k = (0.24, 0.22, 0.2), to within 0.01 eV. The conduction bands are as low at the zone-boundary point k = (0, 0, 0.5), to within 0.01 eV. Here k is in the reciprocal axes of the conventional cell."]}, "run_times": {"this_calculation": ["The learned potential PET-MAD, first guess at the structure, which DFT may not use (36 atoms): 20 s on 4 vCPUs (AMD EPYC).", "VASP, r²SCAN single point, 2 runs (36 atoms): 5.9 min (12 k-points, spin-polarised, light settings) and 10 min (40 k-points) on 16 vCPUs.", "The learned potential PET-OMat, finite-difference Hessian to precondition DFT's relaxation (36 atoms): 28 s on 4 vCPUs (Intel Xeon).", "VASP, r²SCAN relaxation (36 atoms, 12 k-points, 5 steps): 18 min on 16 vCPUs (Intel Xeon).", "VASP, r²SCAN single point with band energies (36 atoms, 16 k-points, bands at 130 k-points): 36 min on 16 vCPUs (Intel Xeon).", "Together these used 19 vCPU-hours."]}}